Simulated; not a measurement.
{"formula": "Ag2In3Ga9", "space_group": "Immm", "property": "relaxed structure and formation energy", "method": {"name": "r²SCAN", "program": "dft", "known_error": "On alloys and other crystals with few anions or none in our tests, it missed measured formation enthalpies by 0.05 eV per atom and volumes by 1.5% on average. Its competing phases and elements may have used any of our builds. Put on one zero, their energies agreed within 0.13 meV per atom in nine of ten, but about one magnetic run in fifty ended in another state."}, "notes": ["A learned potential took the relaxation's first steps, and DFT finished it. No distortion of lower symmetry was looked for, except any that an order of spins or orbitals brings, so the crystal may be unstable against one.", "The hull is built from a list of measured and predicted phases of these elements, in the same method. Most of those were relaxed by a learned potential and then loosely by DFT, which in a few left the potential's cell as it was.", "In our tests the cohesive energies of 22 transition metals missed by 0.4 eV per atom on average, and a compound carries its elements' errors in proportion.", "The states at the Fermi level are averaged over about 0.1 eV.", "A label such as In1 counts that element's sites, in the structure's order.", "The formation energy is relative to fcc Ag, tetragonal In and α-Ga.", "Our list of phases has no other structure of this formula, so none was compared."], "values": {"formation_energy_eV_per_atom": 0.063, "energy_above_hull_meV_per_atom": 86, "cohesive_energy_eV_per_atom": 2.69, "band_gap_eV": 0.0, "states_at_fermi_level_per_eV_per_atom": 0.33, "unenhanced_sommerfeld_coefficient_mJ_per_K2_per_mol_of_atoms": 0.78, "density_g_per_cm3": 7.11, "volume_Å3_per_atom": 19.81, "magnetic_order": "none", "dimensions_of_bonding": 3, "is_polar": false, "nearest_neighbours_Å": {"Ga–Ga": 2.57, "Ag–Ga": 2.72, "In–Ga": 3.11}, "neighbours": {"Ag": "8 Ga (2 at 2.72, 4 at 2.77 and 2 at 3.01 Å) and 2 In at 3.12 Å", "In1": "12 Ga (8 at 3.22 and 4 at 3.44 Å)", "In2": "10 Ga (2 at 3.11, 4 at 3.14 and 4 at 3.16 Å) and 2 Ag at 3.12 Å", "Ga1": "4 Ga at 2.88 Å, 4 Ag at 3.01 Å and 4 In at 3.11 Å [cuboctahedron]", "Ga2": "4 Ga (1 at 2.57, 1 at 2.64 and 2 at 2.71 Å), 1 Ag at 2.72 Å and 4 In (2 at 3.16 and 2 at 3.22 Å)", "Ga3": "4 Ga (1 at 2.64, 2 at 2.71 and 1 at 2.88 Å), 2 Ag at 2.77 Å and 3 In (2 at 3.14 and 1 at 3.44 Å)"}, "lowest_mixture_of_other_formulas": [{"formula": "Ga", "share_of_atoms": 0.643}, {"formula": "AgIn2", "space_group": "Fm-3m", "share_of_atoms": 0.3, "formation_energy_eV_per_atom": -0.066, "structure_is_by_analogy": true}, {"formula": "Ag3In", "space_group": "Pmmn", "share_of_atoms": 0.057, "formation_energy_eV_per_atom": -0.054, "structure_is_by_analogy": true}], "energy_above_that_mixture_meV_per_atom": 86}, "structure": {"cell": {"a": 4.241, "b": 10.41, "c": 12.565}, "sites": [["Ag", "4g", 0, 0.2952, 0], ["In", "2b", 0, 0.5, 0.5], ["In", "4j", 0.5, 0, 0.3191], ["Ga", "2c", 0.5, 0.5, 0], ["Ga", "8l", 0, 0.1234, 0.1631], ["Ga", "8l", 0, 0.217, 0.358]], "relaxed_in": "r²SCAN", "before_relaxation": {"source": "a calculated one from the Alexandria database", "space_group": "Immm", "cell": {"a": 4.34, "b": 10.33, "c": 12.86}, "sites": [["Ag", "4g", 0, 0.3092, 0], ["In", "2b", 0, 0.5, 0.5], ["In", "4j", 0.5, 0, 0.3081], ["Ga", "2c", 0.5, 0.5, 0], ["Ga", "8l", 0, 0.1268, 0.1578], ["Ga", "8l", 0, 0.2181, 0.3568]]}}, "notes_on_the_results": {"notes": ["The AgIn₂ in the mixture lies 19 meV per atom below a measured form, which is in space group I4/mcm (COD 1509415).", "No moments survive from a start with parallel spins."]}, "run_times": {"relaxation_and_ground_state": ["The learned potential PET-MAD, first guess at the structure, which DFT may not use (14 atoms): 25 s on 4 vCPUs (Intel Xeon).", "r²SCAN single point, 2 runs (14 atoms): 12 s (135 k-points, light settings) and 21 s (40 k-points, spin-polarised) on 4 vCPUs (AMD EPYC).", "r²SCAN single point (14 atoms, 135 k-points, spin-polarised, light settings): 9 s on 16 vCPUs (AMD EPYC).", "r²SCAN relaxation, 2 runs (14 atoms): 16 s (324 k-points, 4 steps) and 19 s (135 k-points, 8 steps) on 16 vCPUs (AMD EPYC).", "r²SCAN single point with band energies (14 atoms, 160 k-points, bands at 135 k-points): 14 s on 16 vCPUs (AMD EPYC).", "Together these used 19 vCPU-minutes."]}}